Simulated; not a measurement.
{"formula": "Ba(SCN)Cl", "space_group": "P2_1/m", "property": "electronic permittivity and Born charges", "method": {"name": "HSE06 perturbation theory, with the ions held, on the structure from r²SCAN", "program": "dft", "known_error": "In our tests of HSE06 on 19 crystals without moments, the electronic permittivity was typically 2% from the measured one, and at worst 35% too low."}, "notes": ["The indices and the reflectance, at normal incidence, hold well below the gap and above the vibrations, and the polarisability is by Clausius and Mossotti's relation. A single permittivity is a mean over directions, and the single index and the reflectance follow from the mean electronic permittivity. The principal indices are listed lowest first, and the birefringence is their spread.", "Tensors have x along a and y in the plane of a and b, and a Born tensor is that of the atom at its site's listed position, with a row for each direction of the field.", "The structure's stability wasn't tested in HSE06.", "The remaining notes are on the crystal's structure and ground state.", "The gap in r²SCAN is typically 20 to 30% too narrow, by our tests."], "structure": {"cell": {"a": 5.885, "b": 4.647, "c": 8.723, "beta": 99.24}, "sites": [["Ba", "2e", 0.2101, 0.25, 0.3007], ["C", "2e", 0.3965, 0.25, 0.8461], ["N", "2e", 0.5806, 0.25, 0.8102], ["S", "2e", 0.1413, 0.25, 0.8959], ["Cl", "2e", 0.7472, 0.25, 0.4494]], "relaxed_in": "r²SCAN", "starting_structure": "a measured one from the Crystallography Open Database"}, "values": {"electronic_permittivity": 3.16, "refractive_index": 1.78, "principal_refractive_indices": [1.675, 1.676, 1.966], "birefringence": 0.291, "reflectance_below_the_gap": 0.078, "electronic_polarisability_Å3_per_formula_unit": 11.8, "electronic_permittivity_tensor": [[3.79, 0, -0.27], [0, 2.81, 0], [-0.27, 0, 2.88]], "born_charges_e": [{"site": "Ba", "mean": 2.74, "tensor": [[2.94, 0, -0.18], [0, 2.73, 0], [-0.09, 0, 2.55]]}, {"site": "C", "mean": 0.96, "tensor": [[2.9, 0, -0.77], [0, -0.16, 0], [-0.8, 0, 0.13]]}, {"site": "N", "mean": -1.47, "tensor": [[-2.7, 0, 0.68], [0, -0.94, 0], [0.61, 0, -0.78]]}, {"site": "S", "mean": -0.94, "tensor": [[-1.7, 0, 0.14], [0, -0.44, 0], [0.26, 0, -0.66]]}, {"site": "Cl", "mean": -1.29, "tensor": [[-1.43, 0, 0.13], [0, -1.19, 0], [0.03, 0, -1.24]]}]}, "ground_state": {"method": "r²SCAN", "program": "dft", "energy_above_hull_meV_per_atom": 80, "magnetic_order": "none"}, "run_times": {"this_property": ["HSE06 single point (10 atoms, 12 k-points): 12 s on 16 vCPUs (Intel Xeon).", "HSE06 DFPT permittivity and Born charges with their ground state (10 atoms, 12 k-points, further k-points of its own for the field's response): 33 s on 16 vCPUs (Intel Xeon).", "Together these used 12 vCPU-minutes."]}}